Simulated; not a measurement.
{"formula": "Pd4Pt5Cu2", "space_group": "C2/m", "property": "relaxed structure and formation energy", "method": {"name": "r²SCAN", "program": "dft", "known_error": "On alloys and other crystals with few anions or none in our tests, it missed measured formation enthalpies by 0.05 eV per atom and volumes by 1.5% on average. Its competing phases and elements may have used any of our builds. Put on one zero, their energies agreed within 0.13 meV per atom in nine of ten, but about one magnetic run in fifty ended in another state."}, "notes": ["A learned potential took the relaxation's first steps, and DFT finished it. No distortion of lower symmetry was looked for, except any that an order of spins or orbitals brings, so the crystal may be unstable against one.", "The values with spin–orbit coupling rest on a further run, with no atom moved. All the others leave it out.", "The hull is built from a list of measured and predicted phases of these elements, in the same method. Most of those were relaxed by a learned potential and then loosely by DFT, which in a few left the potential's cell as it was.", "In our tests the cohesive energies of 22 transition metals missed by 0.4 eV per atom on average, and a compound carries its elements' errors in proportion.", "The states at the Fermi level are averaged over about 0.1 eV.", "A label such as Pd1 counts that element's sites, in the structure's order.", "The formation energy is relative to fcc Pd (ferromagnetic in r²SCAN, unlike the real metal; the moments lower that metal by about 10 meV per Pd atom), fcc Pt and fcc Cu.", "Our list of phases has no other structure of this formula, so none was compared."], "structure": {"cell": {"a": 13.996, "b": 3.871, "c": 6.115, "beta": 105.43}, "sites": [["Pd", "4i", 0.1824, 0, 0.8995], ["Pd", "4i", 0.4545, 0, 0.2813], ["Pt", "2a", 0, 0, 0], ["Pt", "4i", 0.2726, 0, 0.3687], ["Pt", "4i", 0.3676, 0, 0.817], ["Cu", "4i", 0.0885, 0, 0.4524]], "relaxed_in": "r²SCAN", "before_relaxation": {"source": "a calculated one from the Alexandria database", "space_group": "C2/m", "cell": {"a": 14.136, "b": 3.911, "c": 6.185, "beta": 105.46}, "sites": [["Pd", "4i", 0.1823, 0, 0.9007], ["Pd", "4i", 0.4547, 0, 0.2802], ["Pt", "2a", 0, 0, 0], ["Pt", "4i", 0.2728, 0, 0.3686], ["Pt", "4i", 0.3671, 0, 0.8164], ["Cu", "4i", 0.089, 0, 0.4529]]}}, "values": {"formation_energy_eV_per_atom": -0.079, "energy_above_hull_meV_per_atom": 20, "cohesive_energy_eV_per_atom": 4.86, "band_gap_eV": 0.0, "states_at_fermi_level_per_eV_per_atom": 1.18, "unenhanced_sommerfeld_coefficient_mJ_per_K2_per_mol_of_atoms": 2.77, "density_g_per_cm3": 15.89, "volume_Å3_per_atom": 14.52, "magnetic_order": "none", "formation_energy_with_spin_orbit_eV_per_atom": -0.079, "band_gap_with_spin_orbit_eV": 0.0, "states_at_fermi_level_with_spin_orbit_per_eV_per_atom": 1.14, "dimensions_of_bonding": 3, "is_polar": false, "nearest_neighbours_Å": {"Pd–Pd": 2.64, "Cu–Cu": 2.69, "Pd–Cu": 2.7, "Pt–Pt": 2.7}, "neighbours": {"Pd1": "1 Cu at 2.70 Å, 7 Pt at 2.72 to 2.81 Å and 4 Pd (2 at 2.74 and 2 at 2.76 Å) [cuboctahedron]", "Pd2": "3 Pd (1 at 2.64 and 2 at 2.74 Å), 4 Cu at 2.70 Å and 5 Pt at 2.71 to 2.78 Å [cuboctahedron]", "Pt1": "4 Pt at 2.71 Å, 2 Cu at 2.71 Å and 6 Pd (4 at 2.77 and 2 at 2.78 Å) [cuboctahedron]", "Pt2": "5 Pt (2 at 2.70, 1 at 2.71 and 2 at 2.78 Å), 4 Pd (2 at 2.72, 1 at 2.74 and 1 at 2.81 Å) and 3 Cu (2 at 2.75 and 1 at 2.76 Å) [cuboctahedron]", "Pt3": "5 Pt (3 at 2.71 and 2 at 2.78 Å), 5 Pd at 2.71 to 2.81 Å and 2 Cu at 2.72 Å [cuboctahedron]", "Cu": "1 Cu at 2.69 Å, 5 Pd at 2.70 Å and 6 Pt at 2.71 to 2.76 Å [cuboctahedron]"}, "lowest_mixture_of_other_formulas": [{"formula": "Pd5Pt2Cu", "space_group": "Immm", "share_of_atoms": 0.545, "formation_energy_eV_per_atom": -0.067, "structure_is_by_analogy": true}, {"formula": "Pt3Cu", "space_group": "Cmmm", "share_of_atoms": 0.364, "formation_energy_eV_per_atom": -0.141, "structure_is_from": "Alexandria"}, {"formula": "PdPt2Cu", "space_group": "Imma", "share_of_atoms": 0.091, "formation_energy_eV_per_atom": -0.122, "structure_is_by_analogy": true}], "energy_above_that_mixture_meV_per_atom": 20}, "notes_on_the_results": {"notes": ["The relaxed crystal is itself among the listed phases, one from Alexandria.", "No lower state came from starting with parallel or opposed spins."]}, "run_times": {"relaxation_and_ground_state": ["The learned potential PET-MAD, first guess at the structure, which DFT may not use (11 atoms): 15 s on 4 vCPUs (AMD EPYC).", "r²SCAN single point, 2 runs (11 atoms): 15 s (200 k-points, light settings) and 24 s (72 k-points, spin-polarised) on 4 vCPUs (AMD EPYC).", "r²SCAN single point, 18 runs (11 atoms): from 10 s to 25 s (both of those: 200 k-points, spin-polarised, light settings) on 16 vCPUs (AMD EPYC), summing to 4.0 min.", "r²SCAN relaxation (11 atoms, 240 k-points, 5 steps): 16 s on 16 vCPUs (AMD EPYC).", "r²SCAN single point with band energies (11 atoms, 336 k-points, bands at 404 k-points): 22 s on 16 vCPUs (AMD EPYC).", "r²SCAN single point with density of states (11 atoms, 135 k-points, 1,080-point k-mesh for the density of states): 12 s on 16 vCPUs (AMD EPYC).", "r²SCAN+SOC single point with density of states (11 atoms, 135 k-points, 1,080-point k-mesh for the density of states): 54 s on 16 vCPUs (AMD EPYC).", "Together these used 95 vCPU-minutes."]}}